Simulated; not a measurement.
{"formula": "ZrNb2Rh5", "space_group": "Pbam", "property": "plasma frequency and Fermi velocity", "method": {"name": "r²SCAN", "program": "The DFT code and BoltzTraP2 26.3.1", "known_error": "In our tests on 28 metals, its plasma frequencies missed the measured ones by 13% in the median and were mostly too high, most of all in the magnets Fe and FeSn, at 1.7 and 2.6 times the measured."}, "notes": ["BoltzTraP2 interpolated the bands from 972 irreducible k-points. The sums over the Fermi surface are at 300 K, without spin–orbit coupling. The plasma frequency is Drude's, unscreened. All electrons are taken to have one mean free path λ, which isn't calculated. Correlations that make electrons heavier are left out."], "structure": {"cell": {"a": 5.587, "b": 11.143, "c": 4.04}, "sites": [["Zr", "2a", 0, 0, 0], ["Nb", "4h", 0.1807, 0.354, 0.5], ["Rh", "2c", 0, 0.5, 0], ["Rh", "4g", 0.0474, 0.7508, 0], ["Rh", "4h", 0.2182, 0.1184, 0.5]], "relaxed_in": "r²SCAN", "starting_structure": "a calculated one from the Alexandria database"}, "values": {"plasma_frequency_eV": 3.04, "rms_fermi_velocity_1e5_m_per_s": 2.79, "resistivity_times_mean_free_path_1e-16_ohm_m2": 16.3, "lowest_plasma_frequency_eV": 2.65, "highest_plasma_frequency_eV": 3.3, "resistivity_times_mean_free_path_along_best_axis_1e-16_ohm_m2": 13.3, "resistivity_times_mean_free_path_along_worst_axis_1e-16_ohm_m2": 22.4}, "ground_state": {"method": "r²SCAN", "program": "dft", "energy_above_hull_meV_per_atom": 86, "magnetic_order": "none"}, "notes_on_the_results": {"notes": ["The plasma frequency is 3.30 eV along c, 3.13 along a and 2.65 along b, with a root mean square of 3.04. On their own k-mesh, these sums have 0.71 states per eV and atom at the Fermi level.", "The resistivity times λ is 13.3 × 10⁻¹⁶ Ω m² along c, 15.6 along a and 22.4 along b, with a harmonic mean of 16.3."]}, "run_times": {"this_property": ["r²SCAN single point with band energies, 8 runs (16 atoms, 180 k-points): from 16 s (bands at 64 k-points) to 83 s (bands at 320 k-points) on 16 vCPUs (Intel Xeon), summing to 6.4 min.", "BoltzTraP2, band interpolation and Boltzmann transport, 4 runs (16 atoms): from 3 s (12 bands, 64 irreducible k-points) to 8 s (13 bands, 972 irreducible k-points) on 4 vCPUs (AMD EPYC), summing to 19 s.", "Together these used 1.7 vCPU-hours."]}}